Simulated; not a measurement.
{"material": "amorphous Si₇₈H₂₂ at 2.140 g/cm³", "nominal_atomic_percent": {"H": 22.0, "Si": 78.0}, "how_its_cells_were_made": "Learned potentials (NEPs) cooled 6 melts of about 118 atoms (starting temperature 2000 to 2300 K) at 4.6 to 290 K/ps, at the stated density. Of several coolings of each, the amorphous one of lowest energy was annealed by the learned potential PET-MAD. The amorphous ones were 6 from NEP89. VASP, in r²SCAN+rVV10 without spin, then relaxed each glass's atoms at 0 K. Springs hindered gas molecules from forming while it was hot. The density is an input. So fast a quench leaves far more dangling bonds than a real film has, and the composition may really crystallise or unmix.", "cell": "Number 1 of 6. One cell's values scatter about the glass's.", "atoms_in_the_cell": {"H": 26, "Si": 92}, "structure": {"method": "A learned potential's quench, last relaxed in r²SCAN+rVV10 by our DFT code.", "cubic_cell_side_angstrom": 12.652, "positions_angstrom": {"H": [[5.66, 9.13, 11.59], [5.6, 9.94, 8.75], [6.53, 9.59, 5.49], [5.77, 0.61, 8.32], [6.29, 9.04, 2.83], [7.15, 11.44, 10.13], [8.33, 7.6, 9.62], [4.37, 11.5, 7.69], [8.2, 12.62, 8.17], [5.51, 7.33, 1.73], [4.45, 6.93, 3.68], [4.26, 10.25, 4.29], [9.15, 10.31, 7.04], [4.74, 11.68, 5.89], [7.26, 6.12, 1.22], [4.46, 10.56, 10.72], [9.19, 7.72, 6.44], [8.17, 8.59, 4.15], [10.32, 8.25, 8.81], [9.71, 11.36, 9.66], [7.61, 5.65, 10.92], [8.38, 8.1, 1.91], [7.82, 9.06, 12.23], [8.91, 6.99, 11.78], [3.3, 12.43, 4.08], [4.66, 10.19, 1.48]], "Si": [[6.33, 12.2, 3.26], [11.55, 0.63, 3.48], [11.55, 8.27, 4.14], [10.95, 0.59, 12.59], [6.58, 3.35, 1.97], [8.35, 5.16, 7.79], [10.21, 0.01, 5.3], [5.75, 1.18, 1.71], [1.38, 5.02, 11.52], [2.13, 3.64, 3.46], [9.67, 3.77, 4.51], [4.21, 7.47, 5.05], [11.91, 4.87, 2.59], [2.25, 11.3, 1.51], [6.1, 8.3, 6.1], [2.93, 3.72, 12.61], [7.53, 6.33, 9.62], [3.37, 11.56, 10.55], [4.16, 3.96, 4.72], [12.27, 2.3, 0.76], [0.48, 8.41, 7.88], [8.94, 1.21, 8.56], [0.54, 11.67, 3.11], [0.08, 6.14, 7.99], [6.41, 4.11, 4.13], [12.62, 9.48, 2.49], [11.67, 8.0, 11.67], [6.32, 3.35, 11.2], [10.38, 4.37, 10.43], [3.99, 0.69, 11.7], [1.12, 5.41, 6.09], [7.68, 2.86, 7.45], [10.9, 2.79, 2.64], [1.26, 10.9, 5.24], [1.9, 2.33, 1.53], [2.85, 2.36, 10.69], [8.91, 3.33, 1.2], [10.77, 1.25, 7.17], [9.78, 0.1, 2.03], [5.19, 4.4, 0.35], [4.7, 6.67, 0.68], [12.05, 11.35, 11.84], [3.98, 5.38, 8.54], [11.19, 3.36, 6.29], [7.81, 2.5, 5.09], [2.49, 7.16, 1.27], [12.57, 6.25, 4.31], [4.66, 3.32, 9.46], [0.73, 3.24, 5.38], [1.4, 5.66, 2.6], [2.5, 8.73, 10.91], [12.32, 0.13, 8.5], [11.18, 11.12, 9.71], [10.72, 4.85, 8.11], [12.29, 3.48, 11.42], [3.04, 11.36, 8.31], [2.27, 9.15, 2.42], [1.79, 5.23, 9.27], [8.32, 0.49, 3.96], [12.22, 9.48, 6.01], [1.16, 7.23, 12.01], [7.6, 12.08, 11.4], [4.99, 8.74, 8.11], [9.5, 10.43, 1.84], [6.18, 1.13, 12.05], [4.62, 12.63, 4.76], [3.45, 5.62, 6.23], [10.09, 10.46, 5.89], [4.34, 1.99, 5.88], [7.71, 10.33, 0.35], [5.34, 6.97, 9.48], [6.06, 10.25, 1.99], [0.5, 1.84, 9.96], [10.09, 5.42, 1.27], [1.78, 3.04, 8.53], [5.57, 2.0, 7.83], [11.32, 9.66, 0.6], [9.29, 1.0, 10.91], [1.44, 12.37, 7.06], [11.52, 8.87, 9.47], [10.21, 6.26, 11.8], [8.18, 5.67, 4.22], [7.99, 6.86, 6.19], [4.68, 8.01, 11.45], [2.16, 1.85, 6.61], [8.35, 6.63, 2.1], [1.67, 10.78, 11.91], [3.03, 9.44, 4.6], [2.64, 9.06, 8.55], [8.65, 3.15, 11.48], [3.47, 0.63, 1.29], [9.45, 9.31, 3.94]]}}, "density": {"method": "It's an input.", "g_per_cm3": 2.14}, "pressure": {"method": "The static pressure at that density, in r²SCAN+rVV10 by our DFT code.", "known_error": "It was within 1.5 GPa of VASP's in 19 films. It depends on the quench, and isn't a prediction of a deposited film's stress.", "gpa": 3.0}, "thermal_conductivity": {"method": "Calculated by the harmonic theory of Allen and Feldman, in r²SCAN+rVV10 without spin, by our plane-wave PAW DFT code. That relaxed the cell's atoms again at its volume, to 0.003 eV/Å, and found its force constants by perturbation theory, at 500 eV and the k-point (¼, ¼, ¼). They were interpolated to 4×4×4 wavevectors. The long-ranged forces of the Born charges are left out in this cell, where the filled and empty levels at that k-point, which may be a defect's, lie within 0.5 eV, and the levels there are smeared by 0.05 eV. A mode's diffusivity sums its couplings to the others by the heat flux, and we gave that sum's delta function a Gaussian's standard deviation of 1.1 meV, which is four spacings of the lower half of the modes. The modes have Bose–Einstein statistics, and the structure is frozen at every temperature. Anharmonicity, the long free paths of sound waves, any electrons' heat and a film's interfaces are left out.", "known_error": "It failed its check, and can read far too low. For 17 films of silicon nitride, silicon and carbon at room temperature, it gave a median 0.7 of the measured value, and 0.4 to 1.0 for eight in ten. It told them apart no better than one constant does. Hydrogenated silicon came out at a third of the measured value, and a bulk diamond-like carbon at under a tenth. Three carbon films read 0.8 to 1.5 at room temperature, and 0.4 to 0.9 at 100 K.", "cautions": ["Some of these results are doubtful; see the notes after them."], "at_300_k_w_per_m_k": 0.588, "along_x_y_and_z_at_300_k_w_per_m_k": [0.583, 0.537, 0.643], "by_temperature_w_per_m_k": {"100 K": 0.358, "150 K": 0.462, "200 K": 0.524, "250 K": 0.563, "300 K": 0.588, "400 K": 0.616, "500 K": 0.63, "600 K": 0.638}, "notes_on_the_results": {"cautions": ["In this cell, halving or doubling the Gaussian changes the value at 100 K by 11%."]}}, "run_times": ["r²SCAN+rVV10 relaxation, perturbation theory and Allen–Feldman sums in our DFT code (118 atoms): 1,653 s on 16 vCPUs (AMD EPYC)."]}